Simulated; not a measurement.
{"formula": "SrY3Ru", "space_group": "Pmma", "property": "magnetic ground state among collinear orders", "method": {"name": "r²SCAN", "program": "dft", "known_error": "On metals with no moment on V to Ni or in an f shell in our tests, it told rightly whether a magnet has a net moment or is an antiferromagnet in 4 of 7, gave moments to 7 of 18 that have no magnetic order, and made weak magnets' moments several times too large. Its competing phases and elements may have used any of our builds. Put on one zero, their energies agreed within 0.13 meV per atom in nine of ten, but about one magnetic run in fifty ended in another state."}, "notes": ["The moments are spins alone, and a site's is that within a sphere whose radius is about 0.4 of its atom's shortest bond.", "A label such as Y1 counts that element's sites, in the structure's order.", "The polarisation is averaged over about 0.1 eV.", "r²SCAN can give a metal moments that are too large, or that the real one lacks, and can choose the wrong order."], "caution": "Some of these results are doubtful; see the notes after them.", "structure": {"cell": {"a": 6.254, "b": 7.864, "c": 6.656}, "sites": [["Sr", "2e", 0.25, 0, 0.3151], ["Y", "2f", 0.25, 0.5, 0.3404], ["Y", "4k", 0.25, 0.2577, 0.8276], ["Ru", "2b", 0, 0.5, 0]], "relaxed_in": "r²SCAN", "starting_structure": "a calculated one from the Alexandria database"}, "values": {"magnetic_order": "ferromagnetic", "kind_of_order_is_decided_in_this_method": false, "net_moment_μB_per_formula_unit": 0.81, "magnetisation_T": 0.057, "site_moments_μB": {"Sr": 0.11, "Y1": 0.03, "Y2": 0.05, "Ru": -0.05}, "spin_polarisation_at_fermi_level_percent": 26, "list_of_orders": [{"order": "parallel spins", "energy_meV_per_magnetic_atom": 0}, {"order": "no moments", "energy_meV_per_magnetic_atom": 62}]}, "ground_state": {"method": "r²SCAN", "program": "dft", "energy_above_hull_meV_per_atom": 47}, "notes_on_the_results": {"notes": ["By their coarse meshes of k-points, the list's energies can be several meV off.", "The magnetic order is undecided, since a rougher run with opposed spins, which are slight within the atomic spheres, ended near or below parallel spins and wasn't followed up. The values are for the lowest of the other states.", "No state is clearly lower than this one, of those found from seven collinear starts. The list's distances and energies, per Sr, are from rougher runs with fewer k-points, on the structure relaxed from parallel spins. With the two compared states relaxed and with the full k-points, the best other state lies 59 meV per Sr higher. Most of the moment lies outside the spheres of the atoms that count as magnetic, so these energies aren't couplings between those atoms' spins. One rougher run, whose opposed spins are slight within the atomic spheres, ended 0.6 meV per Sr above parallel spins, and isn't counted among the other states. So parallel spins may lead by less or not at all."]}}